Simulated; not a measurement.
{"formula": "KPb2IO6", "space_group": "P2_1/c", "property": "relaxed structure and formation energy", "method": {"name": "r²SCAN", "program": "dft", "known_error": "On oxides and halides in our tests, it missed measured formation enthalpies by 0.07 eV per atom and volumes by 1% on average. Its competing phases and elements may have used any of our builds. Put on one zero, their energies agreed within 0.13 meV per atom in nine of ten, but about one magnetic run in fifty ended in another state."}, "notes": ["A learned potential took the relaxation's first steps, and DFT finished it. No distortion of lower symmetry was looked for, except any that an order of spins or orbitals brings, so the crystal may be unstable against one.", "The values with spin–orbit coupling rest on a further run, with no atom moved. All the others leave it out. In our tests on four compounds of Pb, formation energies lay 0.12 eV per atom below measured enthalpies on average without the coupling, and 0.03 below with it.", "The hull is built from a list of measured and predicted phases of these elements, in the same method. Most of those were relaxed by a learned potential and then loosely by DFT, which in a few left the potential's cell as it was.", "Without spin–orbit coupling, which lowers free atoms of Tl, Pb, Bi and Po, the cohesive energy is too high.", "A label such as O1 counts that element's sites, in the structure's order.", "The formation energy is relative to bcc K, fcc Pb, solid I₂ and O₂ molecules.", "Our list of phases has no other structure of this formula, so none was compared.", "The gap in r²SCAN is typically 20 to 30% too narrow, by our tests.", "With spin–orbit coupling a gap in r²SCAN is usually too narrow, so it needn't be nearer the real one than the gap without."], "values": {"formation_energy_eV_per_atom": -1.063, "energy_above_hull_meV_per_atom": 0, "cohesive_energy_eV_per_atom": 3.54, "band_gap_eV": 3.41, "gap_is_direct": false, "least_direct_gap_eV": 3.57, "density_g_per_cm3": 6.93, "volume_Å3_per_atom": 16.2, "magnetic_order": "none", "formation_energy_with_spin_orbit_eV_per_atom": -0.992, "band_gap_with_spin_orbit_eV": 3.29, "least_direct_gap_with_spin_orbit_eV": 3.45, "dimensions_of_bonding": 3, "is_polar": false, "nearest_neighbours_Å": {"I–O": 1.88, "Pb–O": 2.39, "K–O": 2.65}, "neighbours": {"K": "6 O (4 at 2.65 and 2 at 2.77 Å)", "Pb": "6 O at 2.39 to 2.94 Å [2 more O at 3.34 to 3.42 Å]", "I": "6 O (2 at 1.88, 2 at 1.89 and 2 at 1.91 Å) [IO₆ octahedron]", "O1": "1 I at 1.91 Å, 2 Pb at 2.39 and 2.64 Å and 1 K at 2.65 Å", "O2": "1 I at 1.88 Å, 2 Pb at 2.42 and 2.94 Å and 1 K at 2.77 Å", "O3": "1 I at 1.89 Å, 2 Pb at 2.49 and 2.64 Å and 1 K at 2.65 Å"}, "shortest_distances_of_other_pairs_Å": {"K–Pb": 3.56, "Pb–Pb": 3.97}, "lowest_mixture_of_other_formulas": [{"formula": "KIO3", "space_group": "R3", "share_of_atoms": 0.5, "formation_energy_eV_per_atom": -0.994, "structure_is_from": "the Materials Project"}, {"formula": "Pb3O4", "space_group": "P4_2/mbc", "share_of_atoms": 0.35, "formation_energy_eV_per_atom": -1.166, "structure_is_from": "the Materials Project"}, {"formula": "PbO2", "space_group": "P4_2/mnm", "share_of_atoms": 0.15, "formation_energy_eV_per_atom": -0.964, "structure_is_from": "the Materials Project"}], "energy_above_that_mixture_meV_per_atom": -13}, "structure": {"cell": {"a": 5.617, "b": 6.734, "c": 10.213, "beta": 122.97}, "sites": [["K", "2a", 0, 0, 0], ["Pb", "4e", 0.2172, 0.0578, 0.7274], ["I", "2d", 0.5, 0, 0.5], ["O", "4e", 0.2093, 0.1483, 0.4986], ["O", "4e", 0.2453, 0.7146, 0.9135], ["O", "4e", 0.3732, 0.0908, 0.2969]], "relaxed_in": "r²SCAN", "before_relaxation": {"source": "a calculated one from the Alexandria database", "space_group": "P2_1/c", "cell": {"a": 5.724, "b": 6.745, "c": 10.357, "beta": 122.73}, "sites": [["K", "2a", 0, 0, 0], ["Pb", "4e", 0.2153, 0.0478, 0.7246], ["I", "2d", 0.5, 0, 0.5], ["O", "4e", 0.2028, 0.1473, 0.4927], ["O", "4e", 0.2503, 0.7178, 0.9077], ["O", "4e", 0.3906, 0.0951, 0.3001]]}}, "notes_on_the_results": {"notes": ["Through its 6 O, Pb shares edges with 1 Pb and 2 I, and corners with 4 Pb (Pb–O–Pb 107 to 122°) and 2 I. Through its 6 O, I shares edges with 4 Pb, and corners with 4 Pb. That count leaves out K.", "The relaxed crystal is itself among the listed phases, one from Alexandria.", "No moments survive from a start with parallel spins.", "The band gap is indirect, from a point near k = (0.46, 0.03, −0.75) to the zone-boundary point k = (0.5, 0.5, −0.5). The least direct gap lies at a point near k = (0.43, 0.43, −0.37). Here k is in the reciprocal axes of the conventional cell."]}, "run_times": {"relaxation_and_ground_state": ["The learned potential PET-MAD, first guess at the structure, which DFT may not use (20 atoms): 14 s on 4 vCPUs (AMD EPYC).", "r²SCAN single point, 2 runs (20 atoms): 9 s (24 k-points) and 15 s (36 k-points, spin-polarised) on 4 vCPUs (AMD EPYC).", "r²SCAN single point (20 atoms, 120 k-points): 10 s on 16 vCPUs (AMD EPYC).", "r²SCAN relaxation (20 atoms, 36 k-points, 7 steps): 10 s on 16 vCPUs (AMD EPYC).", "r²SCAN single point with band energies, 3 runs (20 atoms, 36 k-points): from 9 s (bands at 64 k-points) to 11 s (bands at 76 k-points) on 16 vCPUs (AMD EPYC), summing to 30 s.", "r²SCAN single point with band energies, 2 runs (20 atoms, 36 k-points): 18 s (bands at 8 k-points) and 23 s (bands at 17 k-points) on 4 vCPUs (Intel Xeon).", "r²SCAN+SOC single point with band energies, 2 runs (20 atoms, 24 k-points): 16 s (bands at 15 k-points) and 16 s (with a search for the band edges over many further k-points) on 16 vCPUs (AMD EPYC).", "Together these used 27 vCPU-minutes."]}}